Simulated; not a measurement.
{"formula": "B4C", "space_group": "R-3m", "property": "point defect", "of": {"defect": "N on C's site", "site": ["C", "6c", 0, 0, 0.1098]}, "method": {"name": "DD-RSH-CAM supercell at one k-point, with the atoms held where r²SCAN left them after a search in PBEsol, and corrected for its size", "program": "VASP 6.6.1, with our DFT code for the band gap and the permittivities, and pydefect 0.10.1 for the correction", "known_error": "Seventeen donors' levels were 0.19 eV from measured ones on average, but the six deeper than 0.1 eV were 0.4 off and the worst 1.7."}, "notes": ["Charges from +1 to −1 were calculated, in a supercell of 120 atoms whose images lie 10.3 Å apart. There, at one mean-value k-point, away from Γ, VASP relaxed eleven defect structures with PBEsol, and then, with r²SCAN, the best at each charge that the defect held. A relaxation stops, often at its first step in the second functional, once it is predicted to gain under 4 meV more in the first or 8 meV in the second, and that gain is counted. One that runs out of steps may have up to 50 meV left. The size correction (after Kumagai and Oba) uses a static permittivity of 7.9 to 10.4 by axis. Of two sites it is on the one that is lowest at a charge of +1, by 1.34 eV in PBEsol. Its other charges were started only there, and on another site its levels may differ.", "Only the nearest neighbours are listed, so longer bonds may be left out.", "The remaining notes are on the crystal's structure and ground state.", "A real form can lie above another if it is made at high pressure or temperature. DFT can also misrank two forms, as r²SCAN puts rutile above anatase, and hcp Co above bcc.", "The gap in r²SCAN is typically 20 to 30% too narrow, by our tests."], "caution": "Some of these results are doubtful; see the notes after them.", "values": {"host_band_gap_eV": 2.67, "stable_charges": [1, 0, -1], "transition_levels": [{"charges": "+1/0", "above_valence_band_eV": 1.53, "below_conduction_band_eV": 1.14}, {"charges": "0/-1", "above_valence_band_eV": 2.59, "below_conduction_band_eV": 0.08}]}, "structure": {"cell": {"a": 5.632, "c": 12.076}, "sites": [["B", "18h", 0.1079, 0.8921, 0.3861], ["B", "18h", 0.166, 0.834, 0.1404], ["C", "3a", 0, 0, 0], ["C", "6c", 0, 0, 0.1098]], "relaxed_in": "r²SCAN", "starting_structure": "a calculated one from the Alexandria database"}, "ground_state": {"method": "r²SCAN", "program": "our DFT code", "energy_above_hull_meV_per_atom": 78, "magnetic_order": "none"}, "notes_on_the_results": {"notes": ["VASP then ran DD-RSH-CAM on three of the defect's structures and on the perfect cell, with the atoms held. Those are the states that were stable in r²SCAN or might become so, and the hybrid hasn't tested any other charge. The valence-band top is the perfect cell's highest level, moved by r²SCAN's step from its k-point to the true top, and the gap of 2.7 eV is DD-RSH-CAM's by our DFT code. DD-RSH-CAM's share of exact exchange falls from 100% at short range to 13% at long range, which is the inverse of the crystal's electronic permittivity, and is half way between at 0.3 Å.", "As the Fermi level rises through the gap, the defect's charge goes from +1 to 0, then −1. (+1/0) lies 1.53 eV above the valence-band top and 1.14 eV below the conduction-band bottom. (0/−1) lies 2.59 eV above the valence-band top and 0.08 eV below the conduction-band bottom.", "Counting from the valence-band top, the study from r²SCAN's energies, in HSE06's gap of 2.5 eV, has (+1/0) at 1.55 eV. That puts (+1/0) 0.98 eV below HSE06's conduction-band bottom.", "At a charge of +1, it has 1 C at 1.30 Å, where C had 1 C at 1.33 Å. At a charge of 0, with one unpaired electron and 62% of the atoms' spin on one C, it has 1 C at 1.34 Å and 2 B at 1.63 Å, where C had 1 C at 1.33 Å and 2 B at 1.66 Å. At a charge of −1, it has 1 C at 1.35 Å and 2 B at 1.47 Å, where C had 1 C at 1.33 Å and 1 B at 1.66 Å, and lies 0.5 Å off the site.", "The level (0/−1) lies so near the conduction-band bottom that the charge −1 may not be stable.", "The remaining notes are on the crystal's structure and ground state.", "The crystal lies 78 meV per atom above another structure of this formula, one from the Materials Project in space group Cm."]}, "run_times": {"this_property": ["Our DFT code, r²SCAN DFPT permittivity and Born charges with their ground state (15 atoms, 175 k-points, further k-points of its own for the field's response): 9 s on 16 vCPUs (AMD EPYC).", "Our DFT code, RPA@r²SCAN dielectric matrix at one q-point with its ground state (15 atoms, 4 k-points, 993 empty bands, 150 eV screening cutoff): 6 s on 16 vCPUs (AMD EPYC).", "Our DFT code, DD-RSH-CAM single point (15 atoms, 80 k-points): 11 s on 16 vCPUs (AMD EPYC).", "Our DFT code, DD-RSH-CAM's screened stand-in single point with band energies (15 atoms, 80 k-points, bands at 5 k-points): 40 s on 16 vCPUs (AMD EPYC).", "Our DFT code, r²SCAN single point (15 atoms, 80 k-points): 3 s on 4 vCPUs (AMD EPYC).", "Our DFT code, HSE06 single point with band energies (15 atoms, 80 k-points, bands at 5 k-points): 31 s on 16 vCPUs (AMD EPYC).", "Our DFT code, r²SCAN single point with band energies (15 atoms, 175 k-points, bands at 4 k-points): 7 s on 4 vCPUs (AMD EPYC).", "Our DFT code, r²SCAN DFPT Γ-point phonons, permittivity and Born charges with their ground state (15 atoms, 175 k-points, further k-points of its own for the field's response): 18 s on 16 vCPUs (AMD EPYC).", "pydefect, finite-size charge corrections, 12 runs: 2 to 3 s each on 4 vCPUs (AMD EPYC), summing to 25 s.", "Its runs, timed or not, include those on the perfect crystal, and the semilocal search for the defect's structures."]}}